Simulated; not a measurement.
{"formula": "Ni2ZrSn", "space_group": "Fm-3m", "property": "relaxed structure and ground state", "method": {"name": "LAK", "program": "VASP 6.6.1", "in_general": "The crystal is relaxed with density functional theory in VASP, a plane-wave PAW code, using LAK, a meta-GGA functional, with spin. DFT starts from a learned potential's guess (PET-MAD or PET-OMat) where that lies near the starting structure, and from the starting structure too where the guess goes far. A few collinear magnetic orders are tried wherever a moment survives, and the relaxation keeps the starting symmetry unless such an order lowers it. All this is at 0 K, for perfectly ordered crystals, without zero-point energy, spin–orbit coupling, a Hubbard U or long-range dispersion forces. VASP gives the energies, forces and stresses, and our own optimiser moves the atoms and the cell, with the stress corrected for the finite cutoff."}, "values": {"volume_Å3_per_atom": 16.07, "density_g_per_cm3": 8.46, "formation_energy_eV_per_atom": -0.354, "band_gap_eV": 0.0, "magnetic_order": "none"}, "structure": {"cell": {"a": 6.359}, "sites": [["Ni", "8c", 0.25, 0.25, 0.25], ["Zr", "4a", 0, 0, 0], ["Sn", "4b", 0.5, 0.5, 0.5]], "relaxed_in": "LAK", "starting_structure": "a measured one from the Crystallography Open Database", "before_relaxation": {"space_group": "Fm-3m", "cell": {"a": 6.276}, "sites": [["Ni", "8c", 0.25, 0.25, 0.25], ["Zr", "4a", 0, 0, 0], ["Sn", "4b", 0.5, 0.5, 0.5]]}}, "measured": ["Measured at an unlisted temperature: a = 6.276 Å (Journal of Magnetism and Magnetic Materials 30, 374, 1983; COD 1539558). The relaxed volume is 4.0% larger."], "notes_on_the_results": {"notes": ["Relaxed Ni₂ZrSn: space group Fm-3m, 4 atoms in the primitive cell, 16.07 Å³ per atom, 8.46 g/cm³", "Neighbours: Ni has 4 Sn at 2.75 Å, 4 Zr at 2.75 Å and 6 Ni at 3.18 Å. Zr has 8 Ni at 2.75 Å and 6 Sn at 3.18 Å. Sn has 8 Ni at 2.75 Å and 6 Zr at 3.18 Å.", "Formation energy: −0.354 eV per atom, from ferromagnetic fcc Ni (space group Fm-3m), hcp Zr (space group P6_3/mmc) and grey Sn (space group Fd-3m).", "Magnetism: no moments. No lower state came from starting with parallel spins.", "Band gap (LAK): none, so it is a metal. The density of states at the Fermi level, averaged over about 0.1 eV, is 0.53 per eV per atom."]}, "run_times": {"this_calculation": ["VASP, LAK single point, 3 runs (4 atoms, light settings): from 52 s (7×7×7 k-mesh) to 2.1 min (7×7×7 k-mesh, spin-polarised) on 4 vCPUs (AMD EPYC), summing to 4.0 min.", "The learned potential PET-OMat, finite-difference Hessian to precondition DFT's relaxation, 2 runs (4 atoms): 10 to 11 s each on 4 vCPUs (Intel Xeon).", "VASP, LAK relaxation (4 atoms, 7×7×7 k-mesh, 4 steps): 3.0 min on 4 vCPUs (AMD EPYC).", "VASP, LAK relaxation (4 atoms, 12×12×12 k-mesh, 3 steps): 2.1 min on 16 vCPUs (AMD EPYC).", "VASP, LAK single point with band energies (4 atoms, 9×9×9 k-mesh, bands at 72 k-points): 3.3 min on 4 vCPUs (AMD EPYC).", "Together these used 77 vCPU-minutes."]}}